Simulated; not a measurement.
{"formula": "Ru2AlGe", "space_group": "Fm-3m", "property": "orbital make-up of the electronic states", "method": {"name": "r²SCAN, with Löwdin's projections of the states", "program": "our DFT code", "known_error": "In our tests on 61 crystals, our DFT code and VASP agreed within 0.05 eV on a centre and 1 point on a share nine times in ten, but another choice of orbitals often changes a share by 10 to 60% of itself, and typically moves a centre by 0.1 eV, or by 0.3 for an early metal's d and 0.7 for a metal's p."}, "notes": ["Our DFT code projects the states on free atoms' orbitals, made orthogonal by Löwdin's method, and our own script averages over energy, so counts and shares are approximate.", "A shell's centre is the mean energy of the middle 80% of its filled states, over all its element's atoms, and its marks are the means around their 10% and 90% points. Its count includes its share of the bonds, so a formally empty shell has one too.", "Energies are from the Fermi level, and states are counted down to −12 eV, or −17 for Al 3p, Ge 4s and Ge 4p. A shell may have gaps between its marks, so its centre is a mean and needn't be a level. Weight in a distant band can pull a mark far out, and the centre too.", "Densities of states are of both spins, and are converged to about 5%, except beside narrow peaks and in dips. Those at the Fermi level are averaged over about 0.1 eV, so beside a steep edge they take in its tail.", "The rest of the states lies in shells that aren't named, such as most elements' outer s, or in no orbital, as between the atoms. Most metals' empty p shells aren't projected on, so their neighbours' counts and shares take in part of that weight."], "structure": {"cell": {"a": 5.966}, "sites": [["Ru", "8c", 0.25, 0.25, 0.25], ["Al", "4a", 0, 0, 0], ["Ge", "4b", 0.5, 0.5, 0.5]], "relaxed_in": "r²SCAN", "starting_structure": "a calculated one from the Materials Project"}, "values": {"filled_shells": {"Ru 4d": {"electrons_per_atom": 7.6, "centre_eV": -2.38, "lower_mark_eV": -5.5, "upper_mark_eV": -0.6}, "Al 3p": {"electrons_per_atom": 1.9, "centre_eV": -4.29, "lower_mark_eV": -9.8, "upper_mark_eV": -1.1}, "Ge 4s": {"electrons_per_atom": 1.1, "centre_eV": -10.04, "lower_mark_eV": -11.2, "upper_mark_eV": -6.5}, "Ge 4p": {"electrons_per_atom": 2.6, "centre_eV": -4.72, "lower_mark_eV": -7.3, "upper_mark_eV": -1.7}}, "states_at_the_fermi_level_per_eV_per_atom": 0.46, "mean_states_per_eV_per_atom_in_ranges_from_the_fermi_level": {"−1.5 to 0 eV": 1.0, "−0.3 to 0 eV": 0.65, "0 to 0.3 eV": 0.28, "0 to 1.5 eV": 0.18}, "shares_at_the_fermi_level_percent": {"Ru 4d": 79, "Al 3p": 6, "Ge 4p": 5, "Ge 4s": 3, "the rest": 7}, "states_at_the_fermi_level_per_eV_per_atom_of_its_element": {"Ru 4d": 0.73, "Al 3p": 0.1, "Ge 4s": 0.052, "Ge 4p": 0.1}}, "ground_state": {"method": "r²SCAN", "program": "our DFT code", "energy_above_hull_meV_per_atom": 9, "magnetic_order": "none"}, "notes_on_the_results": {"notes": ["Within 1.5 eV of the Fermi level the density of states, per eV and atom and averaged over about 0.1 eV, is highest (1.46) at −1.10 eV. It stays above half of that from −2.53 to −0.28 eV, which reaches beyond those 1.5 eV. Within 1.5 eV of the Fermi level it is lowest (0.077) at +1.30 eV."]}, "run_times": {"this_property": ["Our DFT code, r²SCAN single point with density of states (4 atoms, 10×10×10 k-mesh, 19×19×19 k-mesh for the density of states): 11 s on 4 vCPUs (AMD EPYC)."]}}